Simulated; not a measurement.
{"material": "Y₀.₅Bi₀.₅AlO₃/BiAlO₃ on BiAlO₃(001)", "family": "junctions of perovskite oxides", "design": {"substrate": "BiAlO3", "face": "001", "first": "Y0.5Bi0.5AlO3", "second": "BiAlO3"}, "junction": "Y₀.₅Bi₀.₅AlO₃/BiAlO₃ on BiAlO₃(001)", "structure": "perovskite", "substrate": "BiAlO₃", "face": "(001)", "method": {"program": "dft", "version": "0.2.0 for most permittivities and relaxations of superlattices", "settings": "PAW at 520 eV. Each layer is relaxed in r²SCAN as a strained bulk crystal. Its band edges are those of a dielectric-dependent hybrid, which is PBE0 with its share of exact exchange set once to the inverse of the layer's electronic permittivity in r²SCAN. r²SCAN adds the shifts from a finer k-mesh and from spin–orbit coupling. The potentials at the atoms of an r²SCAN superlattice line up the two layers, whose middles are held while the interfaces relax, and the barriers are the mean of its two interfaces'."}, "check_against_measurements": {"summary": "The barrier for holes was compared with five measured junctions (Schafranek et al., 2011; Treske et al., 2015; Baniecki et al., 2017; Kim et al., 2019; Hoffmann et al., 2026), which are too few for a verdict. Two of the five are photoemission values that their authors think 0.3 and 0.4 eV too small, and two more junctions were left out since laboratories disagree. Its mean error was 0.58 eV in a value, more than the measured values' mean size of 0.34 eV, and 0.43 eV in a change between two junctions, which beats predicting no change (0.73 eV) only through one of the five. Two barriers calculated as 1.1 eV were measured as 0.16 and 0.30 eV, and one calculated as −0.54 eV as 0.15 eV. HSE06, which hadn't been chosen beforehand, did better on the same five, with 0.37 eV in a value and 0.16 eV in a change. The barrier for electrons did worse than predicting no change, with a mean error of 1.2 eV on six junctions, whose values were derived from valence offsets and gaps, or from tunnelling fits that their authors call underestimates (Kim et al., 2017 and 2019; Cho et al., 2021). Alloys and the gaps are unchecked.", "properties": {"barrier for holes": {"bar": "missed, with too few cases, an error in a change of 0.43 eV, against a bar of 0.35 and 0.73 for predicting no change, and an error in a value of 0.58 eV, against a bar of 0.17", "least_change_taken_as_resolved": "0.75 eV"}}, "failed": {"barrier for electrons": "an error in a change of 0.83 eV, against a bar of 0.13 and 0.27 for predicting no change"}}, "warnings": "An alloy is one small ordered cell, the interfaces are undoped, and the atoms don't vibrate. Whether a layer could be grown, or would relax its strain, separate or take another structure, is untested. Each bulk layer keeps a centre of inversion, so a ferroelectric is calculated unpolarised. The superlattice's free planes can polarise. In five junctions with a titanate, barring their moves in the plane changed the r²SCAN line-up by up to 0.05 eV. Relaxed in the DFT code's r²SCAN, eleven alloys' lattice constants lay from 0.1% below to 0.8% above the interpolated ones, so an alloy's strains can be out by that much. Two B cations in equal amounts are in rock-salt order, whose gap may be far from a random alloy's. The layers share an AO plane at one interface and a BO₂ plane at the other, and the barriers are the mean of the two. Those planes leave no charge even where the cations' valences differ, so any electron gas is left out.", "definitions": "The barrier for electrons is the second layer's conduction edge less the first's, and that for holes is the first's valence edge less the second's. Of the four methods, the last is the result, and the only one that the check against measurements speaks of. The substrate only sets the lattice in the plane. Strain is positive under tension, against a lattice that in an alloy is interpolated linearly between calculated ones.", "barriers_from_the_first_layer_into_the_second_eV": {"r²SCAN": {"electrons": -1.259, "holes": 0.044}, "HSE06": {"electrons": -1.329, "holes": 0.076}, "dielectric-dependent hybrid": {"electrons": -1.416, "holes": -0.145}, "that hybrid with spin–orbit coupling": {"electrons": -1.178, "holes": -0.101}}, "calculated_alignment": "straddling (type I)", "layers": [{"material": "Y₀.₅Bi₀.₅AlO₃", "is_an_ordered_model_of_an_alloy": true, "strains_along_the_cell_vectors_in_the_plane_percent": [1.04, 1.04], "principal_strains_in_the_plane_percent": [1.04, 1.04], "strain_along_the_growth_percent": -1.07, "mean_bonds_A": {"Al–O": 1.922}, "mean_B_O_B_angles_degrees": {"in the plane": 156.0, "across the plane": 154.4}, "electronic_permittivity_r2scan": 4.79, "share_of_exact_exchange": 0.209, "orbitals_of_the_edges_r2scan": {"valence": {"O 2s": 0.008, "O 2p": 0.761, "Al 3p": 0.009, "Bi 6s": 0.216}, "conduction": {"O 2s": 0.126, "O 2p": 0.1, "Al 3p": 0.017, "Y 4s": 0.006, "Y 5s": 0.024, "Y 4d": 0.056, "Bi 6p": 0.67}}, "gap_eV": {"r²SCAN": 4.047, "HSE06": 4.681, "dielectric-dependent hybrid": 5.08, "that hybrid with spin–orbit coupling": 4.252}, "structure_before_relaxing_A": {"symbols": ["O", "O", "O", "O", "O", "O", "O", "O", "O", "O", "O", "O", "Al", "Al", "Al", "Al", "Y", "Bi", "Y", "Bi"], "cell": [[5.35, 0.0, 0.0], [0.0, 5.35, 0.0], [0.0, 0.0, 7.441717]], "positions": [[1.20375, 1.47125, -0.186049], [3.87875, 1.20375, 0.186049], [1.47125, 4.14625, -0.186049], [4.14625, 3.87875, 0.186049], [0.267491, 0.0, 1.860429], [2.407509, 2.675, 1.860429], [1.20375, 1.47125, 3.906908], [3.87875, 1.20375, 3.534809], [1.47125, 4.14625, 3.906908], [4.14625, 3.87875, 3.534809], [-0.267491, 0.0, 5.581288], [2.942491, 2.675, 5.581288], [0.0, 0.0, 0.0], [2.675, 2.675, 0.0], [0.0, 0.0, 3.720858], [2.675, 2.675, 3.720858], [2.675, 0.0, 1.860429], [0.0, 2.675, 1.860429], [2.675, 0.0, 5.581288], [0.0, 2.675, 5.581288]]}, "structure_after_relaxing_A": {"symbols": ["O", "O", "O", "O", "O", "O", "O", "O", "O", "O", "O", "O", "Al", "Al", "Al", "Al", "Y", "Bi", "Y", "Bi"], "cell": [[5.35, 0.0, 0.0], [0.0, 5.35, 0.0], [0.0, 0.0, 7.40786]], "positions": [[1.179984, 1.495531, 7.114755], [3.799146, 1.125686, 0.31346], [1.550854, 4.224314, 7.0944], [4.170016, 3.854469, 0.293105], [0.43885, 0.050568, 1.851965], [2.299929, 2.810111, 1.851965], [1.179984, 1.495531, 3.997035], [3.799146, 1.125686, 3.39047], [1.550854, 4.224314, 4.01739], [4.170016, 3.854469, 3.410825], [4.91115, -0.050568, 5.555895], [3.050071, 2.539889, 5.555895], [-0.0, 0.0, 0.0], [2.675, 2.675, 0.0], [-0.0, 0.0, 3.70393], [2.675, 2.675, 3.70393], [2.706063, -0.228673, 1.851965], [-0.064842, 2.478694, 1.851965], [2.643937, 0.228673, 5.555895], [0.064842, 2.871306, 5.555895]]}}, {"material": "BiAlO₃", "is_an_ordered_model_of_an_alloy": false, "strains_along_the_cell_vectors_in_the_plane_percent": [0.0, 0.0], "principal_strains_in_the_plane_percent": [0.0, 0.0], "strain_along_the_growth_percent": -0.19, "mean_bonds_A": {"Al–O": 1.921}, "mean_B_O_B_angles_degrees": {"in the plane": 159.6, "across the plane": 159.1}, "electronic_permittivity_r2scan": 6.09, "share_of_exact_exchange": 0.164, "orbitals_of_the_edges_r2scan": {"valence": {"O 2s": 0.009, "O 2p": 0.839, "Bi 6s": 0.131, "Bi 6p": 0.014}, "conduction": {"O 2s": 0.128, "O 2p": 0.141, "Al 3s": 0.007, "Bi 6p": 0.723}}, "gap_eV": {"r²SCAN": 2.832, "HSE06": 3.427, "dielectric-dependent hybrid": 3.518, "that hybrid with spin–orbit coupling": 2.973}, "structure_before_relaxing_A": {"symbols": ["O", "O", "O", "O", "O", "O", "O", "O", "O", "O", "O", "O", "Al", "Al", "Al", "Al", "Bi", "Bi", "Bi", "Bi"], "cell": [[5.35, 0.0, 0.0], [0.0, 5.35, 0.0], [0.0, 0.0, 7.565]], "positions": [[1.20375, 1.47125, -0.189151], [3.87875, 1.20375, 0.189151], [1.47125, 4.14625, -0.189151], [4.14625, 3.87875, 0.189151], [0.267463, 0.0, 1.89125], [2.407537, 2.675, 1.89125], [1.20375, 1.47125, 3.971651], [3.87875, 1.20375, 3.593349], [1.47125, 4.14625, 3.971651], [4.14625, 3.87875, 3.593349], [-0.267463, 0.0, 5.67375], [2.942463, 2.675, 5.67375], [0.0, 0.0, 0.0], [2.675, 2.675, 0.0], [0.0, 0.0, 3.7825], [2.675, 2.675, 3.7825], [2.675, 0.0, 1.89125], [0.0, 2.675, 1.89125], [2.675, 0.0, 5.67375], [0.0, 2.675, 5.67375]]}, "structure_after_relaxing_A": {"symbols": ["O", "O", "O", "O", "O", "O", "O", "O", "O", "O", "O", "O", "Al", "Al", "Al", "Al", "Bi", "Bi", "Bi", "Bi"], "cell": [[5.35, 0.0, 0.0], [0.0, 5.35, 0.0], [0.0, 0.0, 7.550811]], "positions": [[1.175559, 1.497619, 7.298519], [3.850559, 1.177381, 0.252291], [1.499441, 4.172619, 7.298519], [4.174441, 3.852381, 0.252291], [0.338958, 0.077203, 1.887703], [2.336042, 2.752203, 1.887703], [1.175559, 1.497619, 4.027697], [3.850559, 1.177381, 3.523114], [1.499441, 4.172619, 4.027697], [4.174441, 3.852381, 3.523114], [5.011042, -0.077203, 5.663108], [3.013958, 2.597797, 5.663108], [0.0, 0.0, 0.0], [2.675, 2.675, 0.0], [0.0, 0.0, 3.775405], [2.675, 2.675, 3.775405], [2.707446, -0.194216, 1.887703], [-0.032446, 2.480784, 1.887703], [2.642554, 0.194216, 5.663108], [0.032446, 2.869216, 5.663108]]}}], "superlattice": {"thicknesses_A": {"BiAlO₃": 20.8, "Y₀.₅Bi₀.₅AlO₃": 24.1}, "atoms_held": [1, 3, 6, 8, 11, 14, 17, 20, 23, 26, 29, 31, 34, 36, 39, 42, 45, 48, 51, 53, 56, 59, 63, 66, 70, 73, 76, 79, 82, 85, 89, 92, 95, 98, 102, 105, 108, 111, 115, 118], "structure_before_relaxing_A": {"symbols": ["O", "O", "O", "O", "O", "O", "O", "O", "O", "O", "O", "O", "O", "O", "O", "O", "O", "O", "O", "O", "O", "O", "O", "O", "O", "O", "O", "O", "O", "O", "O", "O", "O", "Al", "Al", "Al", "Al", "Al", "Al", "Al", "Al", "Al", "Al", "Al", "Bi", "Bi", "Bi", "Bi", "Bi", "Bi", "Bi", "Bi", "Bi", "Bi", "Bi", "O", "O", "O", "O", "O", "O", "O", "O", "O", "O", "O", "O", "O", "O", "O", "O", "O", "O", "O", "O", "O", "O", "O", "O", "O", "O", "O", "O", "O", "O", "O", "O", "O", "O", "O", "O", "O", "O", "O", "Al", "Al", "Al", "Al", "Al", "Al", "Al", "Al", "Al", "Al", "Al", "Al", "Al", "Y", "Y", "Y", "Bi", "Bi", "Bi", "Y", "Y", "Y", "Y", "Bi", "Bi", "Bi"], "cell": [[5.35, 0.0, 0.0], [0.0, 5.35, 0.0], [0.0, 0.0, 44.840275]], "positions": [[1.175559, 1.497619, 44.587983], [1.175559, 1.497619, 7.298519], [1.175559, 1.497619, 14.84933], [3.850559, 1.177381, 7.803102], [3.850559, 1.177381, 15.353913], [1.499441, 4.172619, 44.587983], [1.499441, 4.172619, 7.298519], [1.499441, 4.172619, 14.84933], [4.174441, 3.852381, 7.803102], [4.174441, 3.852381, 15.353913], [0.338958, 0.077203, 1.887703], [0.338958, 0.077203, 9.438514], [0.338958, 0.077203, 16.989325], [2.336042, 2.752203, 1.887703], [2.336042, 2.752203, 9.438514], [2.336042, 2.752203, 16.989325], [1.175559, 1.497619, 4.027697], [1.175559, 1.497619, 11.578508], [1.175559, 1.497619, 19.129319], [3.850559, 1.177381, 3.523114], [3.850559, 1.177381, 11.073925], [3.850559, 1.177381, 18.624736], [1.499441, 4.172619, 4.027697], [1.499441, 4.172619, 11.578508], [1.499441, 4.172619, 19.129319], [4.174441, 3.852381, 3.523114], [4.174441, 3.852381, 11.073925], [4.174441, 3.852381, 18.624736], [5.011042, 5.272797, 5.663108], [5.011042, 5.272797, 13.213919], [3.013958, 2.597797, 5.663108], [3.013958, 2.597797, 13.213919], [3.013958, 2.597797, 20.76473], [-0.0, -0.0, 0.0], [-0.0, -0.0, 7.550811], [-0.0, -0.0, 15.101622], [2.675, 2.675, 7.550811], [2.675, 2.675, 15.101622], [-0.0, -0.0, 3.775405], [-0.0, -0.0, 11.326216], [-0.0, -0.0, 18.877027], [2.675, 2.675, 3.775405], [2.675, 2.675, 11.326216], [2.675, 2.675, 18.877027], [2.707446, 5.155784, 1.887703], [2.707446, 5.155784, 9.438514], [2.707446, 5.155784, 16.989325], [5.317554, 2.480784, 1.887703], [5.317554, 2.480784, 9.438514], [5.317554, 2.480784, 16.989325], [2.642554, 0.194216, 5.663108], [2.642554, 0.194216, 13.213919], [0.032446, 2.869216, 5.663108], [0.032446, 2.869216, 13.213919], [0.032446, 2.869216, 20.76473], [1.179984, 1.495531, 22.32359], [1.179984, 1.495531, 29.73145], [1.179984, 1.495531, 37.13931], [3.799146, 1.125686, 22.930155], [3.799146, 1.125686, 30.338015], [3.799146, 1.125686, 37.745875], [3.799146, 1.125686, 0.31346], [1.550854, 4.224314, 22.303235], [1.550854, 4.224314, 29.711095], [1.550854, 4.224314, 37.118955], [4.170016, 3.854469, 22.9098], [4.170016, 3.854469, 30.31766], [4.170016, 3.854469, 37.72552], [4.170016, 3.854469, 0.293105], [0.43885, 0.050568, 24.46866], [0.43885, 0.050568, 31.87652], [0.43885, 0.050568, 39.28438], [2.299929, 2.810111, 24.46866], [2.299929, 2.810111, 31.87652], [2.299929, 2.810111, 39.28438], [1.179984, 1.495531, 26.61373], [1.179984, 1.495531, 34.02159], [1.179984, 1.495531, 41.42945], [3.799146, 1.125686, 26.007165], [3.799146, 1.125686, 33.415025], [3.799146, 1.125686, 40.822885], [1.550854, 4.224314, 26.634085], [1.550854, 4.224314, 34.041945], [1.550854, 4.224314, 41.449805], [4.170016, 3.854469, 26.02752], [4.170016, 3.854469, 33.43538], [4.170016, 3.854469, 40.84324], [4.91115, 5.299432, 20.76473], [4.91115, 5.299432, 28.17259], [4.91115, 5.299432, 35.58045], [4.91115, 5.299432, 42.98831], [3.050071, 2.539889, 28.17259], [3.050071, 2.539889, 35.58045], [3.050071, 2.539889, 42.98831], [-0.0, -0.0, 22.616695], [-0.0, -0.0, 30.024555], [-0.0, -0.0, 37.432415], [2.675, 2.675, 22.616695], [2.675, 2.675, 30.024555], [2.675, 2.675, 37.432415], [2.675, 2.675, 0.0], [-0.0, -0.0, 26.320625], [-0.0, -0.0, 33.728485], [-0.0, -0.0, 41.136345], [2.675, 2.675, 26.320625], [2.675, 2.675, 33.728485], [2.675, 2.675, 41.136345], [2.706063, 5.121327, 24.46866], [2.706063, 5.121327, 31.87652], [2.706063, 5.121327, 39.28438], [5.285158, 2.478694, 24.46866], [5.285158, 2.478694, 31.87652], [5.285158, 2.478694, 39.28438], [2.643937, 0.228673, 20.76473], [2.643937, 0.228673, 28.17259], [2.643937, 0.228673, 35.58045], [2.643937, 0.228673, 42.98831], [0.064842, 2.871306, 28.17259], [0.064842, 2.871306, 35.58045], [0.064842, 2.871306, 42.98831]]}, "structure_after_relaxing_A": {"symbols": ["O", "O", "O", "O", "O", "O", "O", "O", "O", "O", "O", "O", "O", "O", "O", "O", "O", "O", "O", "O", "O", "O", "O", "O", "O", "O", "O", "O", "O", "O", "O", "O", "O", "Al", "Al", "Al", "Al", "Al", "Al", "Al", "Al", "Al", "Al", "Al", "Bi", "Bi", "Bi", "Bi", "Bi", "Bi", "Bi", "Bi", "Bi", "Bi", "Bi", "O", "O", "O", "O", "O", "O", "O", "O", "O", "O", "O", "O", "O", "O", "O", "O", "O", "O", "O", "O", "O", "O", "O", "O", "O", "O", "O", "O", "O", "O", "O", "O", "O", "O", "O", "O", "O", "O", "O", "Al", "Al", "Al", "Al", "Al", "Al", "Al", "Al", "Al", "Al", "Al", "Al", "Al", "Y", "Y", "Y", "Bi", "Bi", "Bi", "Y", "Y", "Y", "Y", "Bi", "Bi", "Bi"], "cell": [[5.35, 0.0, 0.0], [0.0, 5.35, 0.0], [0.0, 0.0, 44.840275]], "positions": [[1.188085, 1.489182, 44.563839], [1.175559, 1.497619, 7.298519], [1.178879, 1.495758, 14.855543], [3.850559, 1.177381, 7.803102], [3.857914, 1.185312, 15.362965], [1.540573, 4.213425, 44.535497], [1.499441, 4.172619, 7.298519], [1.492896, 4.166522, 14.845195], [4.174441, 3.852381, 7.803102], [4.174479, 3.854361, 15.3565], [0.341764, 0.074059, 1.881388], [0.338958, 0.077203, 9.438514], [0.346123, 0.075519, 17.003794], [2.327017, 2.750242, 1.881952], [2.336042, 2.752203, 9.438514], [2.329122, 2.760286, 17.00448], [1.177972, 1.493147, 4.024107], [1.175559, 1.497619, 11.578508], [1.191409, 1.492525, 19.165824], [3.856991, 1.183136, 3.517736], [3.850559, 1.177381, 11.073925], [3.833773, 1.1599, 18.628826], [1.488301, 4.161267, 4.03948], [1.499441, 4.172619, 11.578508], [1.547035, 4.219053, 19.193973], [4.173896, 3.85278, 3.525548], [4.174441, 3.852381, 11.073925], [4.191677, 3.84402, 18.614865], [5.010851, 5.273899, 5.663319], [5.011042, 5.272797, 13.213919], [3.010801, 2.596721, 5.662513], [3.013958, 2.597797, 13.213919], [3.044129, 2.551425, 20.75079], [0.001985, 0.00494, -0.006407], [0.0, 0.0, 7.550811], [0.004595, -0.003186, 15.107068], [2.675, 2.675, 7.550811], [2.673273, 2.678446, 15.106935], [0.004526, -0.004987, 3.774076], [0.0, 0.0, 11.326216], [0.001082, 0.007053, 18.896145], [2.671711, 2.678144, 3.773796], [2.675, 2.675, 11.326216], [2.685079, 2.681337, 18.890951], [2.72232, 5.174711, 1.870083], [2.707446, 5.155784, 9.438514], [2.713765, 5.163459, 17.011238], [5.317956, 2.481719, 1.914652], [5.317554, 2.480784, 9.438514], [5.312403, 2.478121, 16.975766], [2.640987, 0.190448, 5.66393], [2.642554, 0.194216, 13.213919], [0.033661, 2.868324, 5.664074], [0.032446, 2.869216, 13.213919], [0.055728, 2.869586, 20.732104], [1.180262, 1.497988, 22.307023], [1.179984, 1.495531, 29.73145], [1.180372, 1.49528, 37.13883], [3.797811, 1.124693, 22.910494], [3.799146, 1.125686, 30.338015], [3.799271, 1.126276, 37.746276], [3.827195, 1.153366, 0.258078], [1.555349, 4.229965, 22.290524], [1.550854, 4.224314, 29.711095], [1.550813, 4.224338, 37.11868], [4.173873, 3.853504, 22.896039], [4.170016, 3.854469, 30.31766], [4.169878, 3.854878, 37.725905], [4.185256, 3.843235, 0.276548], [0.439468, 0.051231, 24.458308], [0.43885, 0.050568, 31.87652], [0.43846, 0.050664, 39.283707], [2.299915, 2.811004, 24.45782], [2.299929, 2.810111, 31.87652], [2.299472, 2.80998, 39.284005], [1.179968, 1.49581, 26.607547], [1.179984, 1.495531, 34.02159], [1.179486, 1.496714, 41.430104], [3.798891, 1.125898, 25.998265], [3.799146, 1.125686, 33.415025], [3.796757, 1.124173, 40.828453], [1.551095, 4.224392, 26.627988], [1.550854, 4.224314, 34.041945], [1.553162, 4.228111, 41.447424], [4.170801, 3.854407, 26.018522], [4.170016, 3.854469, 33.43538], [4.171302, 3.854019, 40.84191], [4.920391, 5.293676, 20.749794], [4.911216, 5.299655, 28.168502], [4.91115, 5.299432, 35.58045], [4.918676, 5.293478, 42.983902], [3.049725, 2.540043, 28.168695], [3.050071, 2.539889, 35.58045], [3.041423, 2.550262, 42.983953], [0.00424, -0.001236, 22.604138], [0.0, 0.0, 30.024555], [-3e-06, 0.000535, 37.432413], [2.671829, 2.677663, 22.603471], [2.675, 2.675, 30.024555], [2.674996, 2.674975, 37.43214], [2.683372, 2.682402, -4.5e-05], [0.000226, 0.000616, 26.313423], [0.0, 0.0, 33.728485], [0.003171, -0.002529, 41.134347], [2.675711, 2.674983, 26.313717], [2.675, 2.675, 33.728485], [2.671289, 2.678114, 41.134881], [2.708106, 5.121676, 24.457105], [2.706063, 5.121327, 31.87652], [2.706482, 5.121742, 39.284519], [5.285652, 2.480426, 24.45591], [5.285158, 2.478694, 31.87652], [5.28473, 2.480149, 39.285956], [2.64531, 0.233457, 20.753049], [2.642864, 0.228541, 28.169023], [2.643937, 0.228673, 35.58045], [2.647773, 0.234096, 42.980957], [0.06593, 2.870753, 28.16853], [0.064842, 2.871306, 35.58045], [0.058757, 2.867463, 43.001353]]}}, "run_times": ["r²SCAN relaxation of a strained layer in the DFT code, 4 runs (20 atoms): 37 to 149 s each on 16 vCPUs (AMD EPYC, Intel Xeon).", "r²SCAN bands and permittivity of a strained layer in the DFT code, 2 runs (20 atoms): 46 to 58 s each on 16 vCPUs (AMD EPYC, Intel Xeon).", "r²SCAN, HSE06, dielectric-dependent hybrid and spin–orbit levels of a strained layer in the DFT code, 2 runs (20 atoms): 63 to 90 s each on 16 vCPUs (AMD EPYC, Intel Xeon).", "r²SCAN relaxation of the superlattice (120 atoms): 88 s on 16 vCPUs (AMD EPYC)."]}